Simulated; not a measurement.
{"formula": "BaWO4", "space_group": "Cmcm", "property": "band gap under pressure", "method": {"name": "r²SCAN, from cells of slightly less and more volume with the shape and atoms relaxed, at 0 K", "program": "dft", "known_error": "In our tests of r²SCAN on nine mostly stiff crystals without moments, the gap's dE/d ln V was on average 1.0 eV from the measured one and its dE/dP 7 meV per GPa, though a soft crystal's error per GPa can be many times that."}, "notes": ["The slopes leave out spin–orbit coupling, which can change them.", "The remaining notes are on the crystal's structure and ground state.", "The gap in r²SCAN is typically 20 to 30% too narrow, by our tests."], "caution": "Some of these results are doubtful; see the notes after them.", "structure": {"cell": {"a": 3.955, "b": 14.457, "c": 5.939}, "sites": [["Ba", "4c", 0, 0.3605, 0.25], ["W", "4c", 0, 0.0953, 0.25], ["O", "4a", 0, 0, 0], ["O", "4c", 0, 0.5821, 0.25], ["O", "8f", 0, 0.1815, 0.0312]], "relaxed_in": "r²SCAN", "starting_structure": "a calculated one from the Materials Project"}, "values": {"gap_slope_with_pressure_meV_per_GPa": 19.9, "gap_slope_with_log_volume_eV": -1.73, "least_direct_gap_slope_with_log_volume_eV": -2.58, "hydrostatic_bulk_modulus_GPa": 87.1}, "measured": ["Measured on BaWO4 (scheelite, I41/a): bulk modulus 57 GPa (powder x-ray diffraction under pressure).", "Measured on BaWO4 (scheelite, I41/a): bulk modulus 52 GPa (300 K, powder x-ray diffraction under pressure).", "Measured on BaWO4 (scheelite, I41/a): pressure slope of the gap 8.9 meV/GPa (direct gap)."], "ground_state": {"method": "r²SCAN", "program": "dft", "energy_above_hull_meV_per_atom": 109, "band_gap_eV": 2.53, "band_gap_with_spin_orbit_eV": 2.47, "magnetic_order": "none"}, "notes_on_the_results": {"notes": ["With 2% less and more volume (steps of 0.02 in ln V), and the shape and atoms relaxed, the pressure changes by +1.84 and −1.65 GPa, which is a bulk modulus of 87.1 GPa. Each 1% of volume changes a by 0.11%, b by 0.63% and c by 0.26%.", "The r²SCAN gap changes by +32 meV when squeezed and by −37 meV when stretched, so dE/d ln V is −1.73 eV and dE/dP is 19.9 meV per GPa.", "The least direct gap changes by +51 meV when squeezed and by −52 meV when stretched, so its dE/d ln V is −2.58 eV and its dE/dP is 29.7 meV per GPa.", "A small strain leads to a lower energy, so the structure may be unstable, and these results are for it with its symmetry kept.", "The remaining notes are on the crystal's structure and ground state.", "The crystal lies 109 meV per atom above another structure of this formula, one from the Materials Project in space group I4_1/a."]}, "run_times": {"this_property": ["r²SCAN relaxation in a fixed cell, 6 runs (12 atoms, 240 k-points): from 9 s (3 steps) to 14 s (5 steps) on 16 vCPUs (AMD EPYC), summing to 73 s.", "r²SCAN single point with band energies, 3 runs (12 atoms): from 13 s (60 k-points, bands at 49 k-points) to 18 s (48 k-points, bands at 64 k-points) on 4 vCPUs (AMD EPYC), summing to 45 s.", "Together these used 22 vCPU-minutes."]}}